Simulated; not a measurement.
{"formula": "YbIn3", "space_group": "Pm-3m", "property": "sound speeds, the Debye temperature, and rough estimates of the thermal conductivity", "method": {"name": "Christoffel's equation for sound, starting from the crystal as relaxed in r²SCAN", "program": "dft", "run_in": "r²SCAN", "by_quantity": ["Debye temperature, longitudinal speed of sound, transverse speed of sound: r²SCAN, from the elastic constants"], "in_general": "The elastic constants, from strained cells in the ground state's own method, give the speeds and the Debye temperature. Cahill's model gives the conductivity of a glass, and Slack's formula a rough one for the crystal, with no scattering calculated and the anharmonicity guessed from Poisson's ratio. In our test on 51 measured crystals, with r²SCAN's elastic constants, Slack's was typically off by a factor of 2.6, either way. The ground state's own program gives the stresses. Our own scripts fit the elastic constants to them, and apply the published formulas."}, "structure": {"cell": {"a": 4.605}, "sites": [["Yb", "1a", 0, 0, 0], ["In", "3c", 0, 0.5, 0.5]], "relaxed_in": "r²SCAN", "starting_structure": "a measured one from the Crystallography Open Database"}, "values": {"longitudinal_sound_speed_of_a_polycrystal_in_km/s": 3.3, "shear_sound_speed_of_a_polycrystal_in_km/s": 1.94, "Debye_mean_of_the_sound_speeds_in_km/s": 2.15, "highest_sound_speed_in_any_direction_in_km/s": 3.39, "lowest_sound_speed_in_any_direction_in_km/s": 1.79, "acoustic_impedance_of_a_polycrystal_in_MRayl": 29.1, "Debye_temperature_from_the_elastic_constants_in_K": 221, "least_lattice_thermal_conductivity_at_300_K_by_Cahill's_model_in_W/(m_K)": 0.46, "lattice_thermal_conductivity_at_300_K_by_Slack's_formula_in_W/(m_K)": null}, "notes_on_the_results": {"notes": ["Sound, from the elastic constants by the DFT code's r²SCAN: in a polycrystal 3.30 km/s lengthwise and 1.94 in shear, from a bulk modulus of 51.8 GPa, a shear modulus of 33.2 GPa and a density of 8.80 g/cm³. Its acoustic impedance is 29.1 MRayl.", "The three waves' speeds in km/s are 3.19, 2.05 and 2.05 along a. Over all directions they range from 1.79 to 3.39.", "Debye temperature: 221 K, from a mean speed of 2.15 km/s, which is over the single crystal's directions and weights the slowest waves most.", "Cahill's model gives 0.46 W/(m K) at 300 K for the conductivity that its lattice would have as a glass, which is roughly the least that it could have.", "In r²SCAN it is a metal, whose electrons carry and scatter heat, so Slack's estimate is left out."]}, "run_times": {"this_calculation": ["r²SCAN relaxation in a fixed cell for the elastic constants, 2 runs (4 atoms, 16×16×16 k-mesh, 1 step): 35 to 36 s each on 16 vCPUs (AMD EPYC)."]}}